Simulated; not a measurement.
{"material": "amorphous Sn₅₂Zn₄₈ oxide", "nominal_atomic_percent": {"O": 60.32, "Sn": 20.63, "Zn": 19.05}, "how_its_cells_were_made": "The learned potential PET-MAD-S 1.6 cooled 6 melts of about 100 atoms (starting temperature 3300 to 3800 K) at 72 to 220 K/ps, with its pressure corrected to DFT's, to 45% of their starting temperature, and then to 300 K in a few ps. VASP, in r²SCAN+rVV10 without spin, then relaxed each glass's atoms and volume at 0 K. Springs kept the hot anions from pairing. So fast a quench leaves more disorder than a real glass has, and the composition may really crystallise or unmix.", "cell": "Number 3 of 6. One cell's values scatter about the glass's.", "atoms_in_the_cell": {"O": 61, "Sn": 21, "Zn": 19}, "structure": {"method": "A learned potential's quench, last relaxed in r²SCAN+rVV10 by our DFT code.", "cubic_cell_side_angstrom": 10.819, "positions_angstrom": {"O": [[7.52, 3.94, 4.92], [5.24, 2.71, 5.49], [1.71, 1.92, 7.33], [4.51, 9.74, 0.67], [3.97, 4.71, 3.78], [6.64, 4.55, 10.21], [4.75, 3.28, 8.29], [2.66, 8.32, 10.5], [7.82, 8.49, 6.48], [10.25, 10.19, 5.68], [9.99, 3.66, 4.45], [1.54, 3.43, 2.36], [8.55, 1.71, 3.08], [3.38, 1.22, 2.2], [1.2, 6.21, 0.55], [9.76, 0.5, 0.6], [4.21, 1.19, 9.81], [3.35, 7.76, 6.09], [9.98, 2.57, 9.11], [7.77, 4.15, 7.89], [10.04, 7.74, 8.22], [4.53, 0.16, 4.17], [5.77, 8.97, 2.99], [4.14, 0.73, 6.86], [1.79, 9.89, 2.44], [7.37, 10.71, 4.7], [9.11, 6.05, 5.73], [1.65, 6.72, 8.03], [7.5, 10.12, 1.16], [8.45, 7.58, 0.43], [8.11, 9.49, 9.13], [1.64, 0.74, 0.0], [10.68, 7.72, 2.39], [2.55, 4.44, 6.54], [6.51, 4.38, 2.69], [0.55, 7.19, 5.18], [2.17, 9.99, 5.47], [5.49, 6.91, 1.07], [8.28, 8.15, 3.52], [9.0, 1.9, 6.31], [9.53, 5.4, 10.01], [0.17, 8.91, 10.8], [5.89, 6.76, 4.3], [2.77, 7.42, 2.91], [4.13, 6.07, 8.99], [10.27, 10.77, 8.33], [6.77, 0.45, 7.55], [9.3, 5.51, 2.59], [5.46, 9.38, 6.15], [5.28, 5.45, 6.54], [1.92, 3.96, 9.78], [2.61, 2.3, 4.63], [3.99, 3.97, 0.87], [8.68, 3.21, 1.04], [4.69, 9.13, 8.72], [2.13, 9.91, 8.34], [6.69, 7.02, 8.65], [10.62, 4.5, 7.23], [7.54, 1.79, 9.87], [6.06, 1.62, 1.79], [0.39, 1.01, 3.63]], "Sn": [[3.51, 3.18, 2.64], [3.45, 2.66, 6.59], [1.57, 8.08, 1.44], [5.95, 5.05, 8.42], [3.15, 10.41, 10.17], [10.77, 6.43, 6.93], [9.07, 9.44, 0.06], [8.49, 3.71, 9.87], [5.75, 4.76, 4.62], [3.56, 9.59, 6.95], [5.16, 10.77, 2.22], [8.98, 3.94, 6.23], [9.76, 6.91, 3.94], [6.78, 8.57, 4.74], [5.83, 0.75, 5.7], [9.3, 0.75, 4.66], [6.57, 9.01, 7.97], [3.41, 6.08, 7.08], [8.43, 3.78, 3.03], [7.89, 1.31, 1.09], [2.44, 0.38, 3.88]], "Zn": [[2.27, 5.93, 9.78], [1.37, 4.29, 0.77], [0.83, 3.32, 8.33], [8.48, 6.87, 9.34], [8.64, 1.1, 8.14], [2.12, 8.12, 4.56], [0.11, 1.03, 9.78], [5.82, 1.57, 8.89], [0.95, 8.46, 9.08], [0.81, 0.27, 6.91], [7.07, 8.03, 1.74], [4.64, 7.78, 10.39], [3.61, 2.99, 10.03], [9.95, 6.31, 0.91], [5.71, 4.95, 1.04], [0.84, 2.99, 4.11], [9.41, 9.34, 7.24], [4.63, 7.18, 2.84], [0.61, 0.47, 1.67]]}}, "density": {"method": "The volume that VASP's r²SCAN+rVV10 gave after the learned potential's quench.", "known_error": "It was 4% from the measured density (root mean square) in 45 oxide glasses and dense films.", "g_per_cm3": 6.18}, "thermal_conductivity": {"method": "Calculated by the harmonic theory of Allen and Feldman, in r²SCAN+rVV10 without spin, by our plane-wave PAW DFT code. That relaxed the cell's atoms again at its volume, to 0.003 eV/Å, and found its force constants by perturbation theory, at 500 eV and Γ. They were interpolated to 4×4×4 wavevectors, with the long-ranged forces of the Born charges. A mode's diffusivity sums its couplings to the others by the heat flux, and we gave that sum's delta function a Gaussian's standard deviation of 0.99 meV, which is four spacings of the lower half of the modes. The modes have Bose–Einstein statistics, and the structure is frozen at every temperature. Anharmonicity, the long free paths of sound waves, any electrons' heat and a film's interfaces are left out.", "known_error": "It usually reads low, and it failed its check on films. For about 55 bulk oxide glasses at room temperature, it gave a median 0.8 of the measured value, and 0.65 to 1.1 for eight in ten. About a quarter of those were measured as diffusivities, which we multiplied by our own heat capacities. For 19 oxide and nitride films the median was 0.8 too, but that range was 0.5 to 1.6, and it predicted the changes between one laboratory's films no better than assuming none. In–Zn and In–Ga–Zn oxides read 0.45 to 0.75, and no oxide of Hf or Zr could be checked. Other temperatures are nearly unchecked, and the cold values can be much lower still, as Si₃N₄'s was at 100 K.", "at_300_k_w_per_m_k": 0.814, "along_x_y_and_z_at_300_k_w_per_m_k": [0.834, 0.75, 0.856], "by_temperature_w_per_m_k": {"100 K": 0.466, "150 K": 0.609, "200 K": 0.704, "250 K": 0.769, "300 K": 0.814, "400 K": 0.868, "500 K": 0.898, "600 K": 0.916}}, "dielectric_response": {"method": "Perturbation theory in r²SCAN+rVV10 by our DFT code, on a shifted 2×2×2 mesh, with the ions' part from the harmonic modes at Γ. One soft mode can dominate that part in a cell.", "known_error": "These weren't themselves checked against measurements. In 356 oxide cells both constants were a median 2% above those of a method in VASP, whose static constant erred by about 25% against measured oxides. That one was 1.6 to 1.8 times too high for five of nine films with much La or Zr, and only 0.4 to 0.6 of the four highest measured constants, those of Nb₂O₅, SrTa₂O₆, LaLuO₃ and a bismuth borate.", "electronic_dielectric_constant": 4.2, "static_dielectric_constant": 14.5, "mean_born_charges_e": {"O": -2.06, "Sn": 4.01, "Zn": 2.18}}, "notes_on_the_results": {"remarks": ["1 of the 6 melts showed Bragg peaks at first, and ended amorphous only when cooled again, faster."]}, "run_times": ["r²SCAN+rVV10 relaxation, perturbation theory with a field and Allen–Feldman sums in our DFT code (101 atoms): 732 s on 16 vCPUs (Intel Xeon)."]}